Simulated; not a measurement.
{"formula": "WMoMn2P4", "space_group": "P-6m2", "property": "magnetic moments under pressure", "method": {"name": "r²SCAN, from cells of slightly less and more volume with the shape and atoms relaxed, at 0 K", "program": "dft", "known_error": "In our tests of r²SCAN on three strongly magnetic metals, the net moment's fall with pressure was within 12% of the measured one in two of them, but three times too small in YFe₂, and in 29 crystals whose d ln m/d ln V was 1 or more, another meta-GGA found no magnetic order in half, and typically differed by a factor of two in the rest."}, "notes": ["The values leave out spin–orbit coupling.", "The remaining notes are on the crystal's structure and ground state.", "r²SCAN can give a metal moments that are too large, or that the real one lacks, and can choose the wrong order."], "structure": {"cell": {"a": 3.259, "c": 12.133}, "sites": [["W", "1a", 0, 0, 0], ["Mo", "1b", 0, 0, 0.5], ["Mn", "2g", 0, 0, 0.2507], ["P", "2h", "1/3", "2/3", 0.1304], ["P", "2i", "2/3", "1/3", 0.3697]], "relaxed_in": "r²SCAN", "starting_structure": "a calculated one from the Open Quantum Materials Database"}, "values": {"log_moment_slope_with_log_volume": 1.93, "hydrostatic_bulk_modulus_GPa": 146}, "ground_state": {"method": "r²SCAN", "program": "dft", "energy_above_hull_meV_per_atom": 1, "magnetic_order": "antiferromagnetic"}, "notes_on_the_results": {"notes": ["With 2% less and more volume (steps of 0.02 in ln V), and the shape and atoms relaxed, in the same magnetic order, the pressure changes by +3.05 and −2.78 GPa, which is a bulk modulus of 146 GPa. Each 1% of volume changes a by 0.43% and c by 0.15%.", "The integral of the spin density's size, which is 0.80 μB per atom, changes by −3.95% when squeezed and by +3.76% when stretched, so d ln m/d ln V is 1.93."]}, "run_times": {"this_property": ["r²SCAN relaxation in a fixed cell, 5 runs (8 atoms, 900 k-points, spin-polarised): from 14 s (2 steps) to 21 s (3 steps) on 16 vCPUs (AMD EPYC), summing to 86 s."]}}